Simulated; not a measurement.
{"formula": "HgInAsSe", "space_group": "R3m", "property": "surface energy and work function", "of": {"face": "(1 0 -1 1)", "terminations": ["half a plane of Se, with In at 0.45 Å beneath it as cut", "half a plane of Se, with Hg at 1.41 Å beneath it as cut"]}, "method": {"name": "r²SCAN+rVV10 on a slab", "program": "dft", "known_error": "In our r²SCAN tests, work functions were 0.2 eV too low on average and up to 0.7 (37 faces of 16 crystals), and five elements' mean surface energies within 21% of measurement; compounds' are untested."}, "notes": ["The surface stress is rough: in our test on one face of a metal, it went from 0.8 to 1.9 N/m with the mesh and the thickness.", "The cut leaves half of one plane on each side, and a face that ends in a whole plane can have very different values.", "The cut breaks 4.8 Hg–Se (2.71 Å), 3.2 In–As (2.62 Å) and 1.6 In–Se (2.62 Å) bonds per nm², for the two new faces together.", "The slab's two sides differ, so its energy and stress are their means, and any pair of numbers is in the order of the terminations.", "The slab is bare and stoichiometric. A learned potential (PET-OMat) chose its cut and starting positions, from which r²SCAN+rVV10 relaxed it, with its middle held. A reconstruction may have been missed, and no other thickness was tried.", "The values leave out spin–orbit coupling."], "caution": "Some of these results are doubtful; see the notes after them.", "values": {"mean_surface_energy_J_per_m2": 0.7, "work_function_eV": null, "mean_tensile_surface_stress_averaged_over_directions_N_per_m": 0.8, "outer_atoms_move_out_from_slab_middle_A": [{"Se": -0.12}, {"Se": -0.41}]}, "structure": {"cell": {"a": 4.311, "c": 21.274}, "sites": [["Hg", "3a", 0, 0, 0], ["In", "3a", 0, 0, 0.4926], ["As", "3a", 0, 0, 0.1207], ["Se", "3a", 0, 0, 0.6159]], "relaxed_in": "r²SCAN+rVV10", "starting_structure": "a calculated one, made by putting other elements into a structure from the Materials Project or the Crystallography Open Database and relaxing it with the learned potential PET-OMat", "slab": {"atoms": 32, "thickness_A": 14.7, "surface_cell": {"a": 7.52, "b": 8.62, "gamma": 73.3}}}, "ground_state": {"method": "r²SCAN+rVV10", "program": "dft", "energy_above_hull_meV_per_atom": 24, "magnetic_order": "none"}, "notes_on_the_results": {"notes": ["The crystal has next to no gap, but the slab has one of 0.71 eV, and its Fermi level is taken at the middle of that. So its levels are unreliable, and aren't given as values.", "Relaxing forms new As–Se bonds of 2.37 Å.", "It moves In atoms by up to 2.5 Å, so the values are of a face that has rearranged, and may no longer end as it was cut.", "Another cut of this face gives 0.59 J/m², as the mean of its two sides.", "The remaining notes are on the crystal's structure and ground state.", "The ground state's bands, in r²SCAN+rVV10, touch or overlap only slightly, and that functional can close a real gap."]}, "run_times": {"this_property": ["The learned potential PET-OMat, first guess at the structure, which DFT may not use (4 atoms): 7 s on 4 vCPUs (AMD EPYC).", "The learned potential PET-OMat, screening and relaxations of candidate slabs, 3 runs (at most 112 atoms): from 46 s (1 face) to 3.4 min (12 faces) on 16 vCPUs (AMD EPYC), summing to 5.0 min.", "r²SCAN+rVV10 relaxation in a fixed cell, 5 runs (cell with vacuum): from 40 s (16 atoms, 45 k-points, 5 steps) to 3.5 min (32 atoms, 25 k-points, 11 steps) on 16 vCPUs (AMD EPYC), summing to 8.2 min.", "r²SCAN+rVV10 single point, 7 runs: from 43 s (16 atoms, 104 k-points, cell with vacuum) to 2.0 min (32 atoms, 56 k-points, cell with vacuum) on 16 vCPUs (AMD EPYC), summing to 7.5 min.", "r²SCAN+rVV10 single point, 2 runs (4 atoms): 66 s (1,872 k-points) and 4.0 min (1,984 k-points) on 4 vCPUs (AMD EPYC).", "r²SCAN+rVV10 single point with band energies, 2 runs (bands at 20 k-points, cell with vacuum): 1.7 min (28 atoms, 64 k-points) and 2.8 min (32 atoms, 56 k-points) on 16 vCPUs (AMD EPYC).", "Together these used 7.1 vCPU-hours.", "These runs were for 5 cuts of its faces together."]}}